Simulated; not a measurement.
{"formula": "Zn2In2S5", "space_group": "P6_3mc", "property": "Raman spectrum", "method": {"name": "harmonic modes at Γ, from force constants by displacements in r²SCAN+rVV10, and Born charges and Raman tensors by perturbation theory in r²SCAN, with Placzek's formula for a powder's areas at 532 nm and 300 K, off resonance", "program": "The DFT code, with our own scripts for the modes, their symmetries and their areas", "known_error": "In our tests on 40 insulators, half of 110 measured Raman lines were met within 1.4%, and nine in ten within 7%."}, "notes": ["Strongest means of largest area. Widths aren't calculated, and a narrow line may stand taller.", "Only a few kinds of bond are examined in naming a mode's motion, so it may also stretch others.", "Polar modes are given at their transverse frequencies, with only the Raman area that is scattered within about 15 cm⁻¹ of those. Their longitudinal and oblique waves scatter at other frequencies, and are left out of the lines, the total and the shares."], "caution": "Some of these results are doubtful; see the notes after them.", "values": {"lines_allowed_by_symmetry": 25, "strongest_line_cm-1": null, "strongest_line_percent_of_area": null, "strongest_line_efficiency_1e-9_per_cm_per_sr": null, "total_efficiency_1e-9_per_cm_per_sr": null, "lines": [{"frequency_cm-1": 19, "symmetry": "E2", "area_percent_of_strongest": null, "kinetic_energy_and_motion": "In 47%, S 31%, Zn 22%"}, {"frequency_cm-1": 22, "symmetry": "E2", "area_percent_of_strongest": null, "kinetic_energy_and_motion": "In 47%, S 27%, Zn 26%"}, {"frequency_cm-1": 33, "symmetry": "E1", "area_percent_of_strongest": null, "kinetic_energy_and_motion": "In 60%, S 25%"}, {"frequency_cm-1": 43, "symmetry": "E1", "area_percent_of_strongest": null, "kinetic_energy_and_motion": "Zn 57%, S 28%, In 15%"}, {"frequency_cm-1": 47, "symmetry": "E2", "area_percent_of_strongest": null, "kinetic_energy_and_motion": "Zn 50%, In 26%, S 24%"}, {"frequency_cm-1": 50, "symmetry": "E2", "area_percent_of_strongest": null, "kinetic_energy_and_motion": "Zn 44%, In 31%, S 25%"}, {"frequency_cm-1": 51, "symmetry": "E1", "area_percent_of_strongest": null, "kinetic_energy_and_motion": "Zn 46%, In 31%, S 23%"}, {"frequency_cm-1": 93, "symmetry": "A1", "area_percent_of_strongest": null, "kinetic_energy_and_motion": "In 58%, S 25%, Zn 17%"}, {"frequency_cm-1": 117, "symmetry": "A1", "area_percent_of_strongest": null, "kinetic_energy_and_motion": "Zn 47%, S 27%, In 26%"}, {"frequency_cm-1": 169, "symmetry": "E1", "area_percent_of_strongest": null, "kinetic_energy_and_motion": "S 90%"}, {"frequency_cm-1": 169, "symmetry": "E2", "area_percent_of_strongest": null, "kinetic_energy_and_motion": "S 90%"}, {"frequency_cm-1": 184, "symmetry": "A1", "area_percent_of_strongest": null, "kinetic_energy_and_motion": "Zn 50%, In 33%, S 17%"}, {"frequency_cm-1": 195, "symmetry": "A1", "area_percent_of_strongest": null, "kinetic_energy_and_motion": "S 61%, Zn 38%"}, {"frequency_cm-1": 229, "symmetry": "E2", "area_percent_of_strongest": null, "kinetic_energy_and_motion": "S 78%, In 20%"}, {"frequency_cm-1": 229, "symmetry": "E1", "area_percent_of_strongest": null, "kinetic_energy_and_motion": "S 78%, In 20%"}, {"frequency_cm-1": 232, "symmetry": "E1", "area_percent_of_strongest": null, "kinetic_energy_and_motion": "S 74%, Zn 25%; stretches Zn–S"}, {"frequency_cm-1": 232, "symmetry": "E2", "area_percent_of_strongest": null, "kinetic_energy_and_motion": "S 74%, Zn 25%; stretches Zn–S"}, {"frequency_cm-1": 262, "symmetry": "A1", "area_percent_of_strongest": null, "kinetic_energy_and_motion": "S 88%"}, {"frequency_cm-1": 294, "symmetry": "E1", "area_percent_of_strongest": null, "kinetic_energy_and_motion": "S 70%, Zn 29%; stretches Zn–S"}, {"frequency_cm-1": 294, "symmetry": "E2", "area_percent_of_strongest": null, "kinetic_energy_and_motion": "S 70%, Zn 29%; stretches Zn–S"}, {"frequency_cm-1": 306, "symmetry": "E2", "area_percent_of_strongest": null, "kinetic_energy_and_motion": "S 80%, In 20%"}, {"frequency_cm-1": 306, "symmetry": "E1", "area_percent_of_strongest": null, "kinetic_energy_and_motion": "S 80%, In 20%"}, {"frequency_cm-1": 308, "symmetry": "A1", "area_percent_of_strongest": null, "kinetic_energy_and_motion": "S 85%; stretches Zn–S"}, {"frequency_cm-1": 338, "symmetry": "A1", "area_percent_of_strongest": null, "kinetic_energy_and_motion": "S 83%"}, {"frequency_cm-1": 401, "symmetry": "A1", "area_percent_of_strongest": null, "kinetic_energy_and_motion": "S 85%; stretches Zn–S"}], "optical_modes_by_where_symmetry_allows_them": {"Raman": "9E2", "Raman and infrared": "8A1 + 8E1", "neither Raman nor infrared": "9B1"}, "mean_electronic_permittivity": 7.28}, "structure": {"cell": {"a": 3.864, "c": 30.315}, "sites": [["Zn", "2b", "1/3", "2/3", 0], ["Zn", "2b", "1/3", "2/3", 0.2538], ["In", "2a", 0, 0, 0.3763], ["In", "2b", "1/3", "2/3", 0.6433], ["S", "2b", "1/3", "2/3", 0.1096], ["S", "2b", "1/3", "2/3", 0.3273], ["S", "2b", "1/3", "2/3", 0.5207], ["S", "2b", "1/3", "2/3", 0.7255], ["S", "2b", "1/3", "2/3", 0.919]], "relaxed_in": "r²SCAN+rVV10", "starting_structure": "a calculated one from the Materials Project"}, "ground_state": {"method": "r²SCAN+rVV10", "program": "dft", "energy_above_hull_meV_per_atom": 85, "magnetic_order": "none"}, "notes_on_the_results": {"notes": ["In r²SCAN+rVV10 the least direct gap is only 0.38 eV, under our limit of 0.7 eV, below which a response of third order depends strongly on the gap, and may not be converged. So the lines' areas are unsettled, and nothing that rests on them counts as a value.", "Its lines under 50 cm⁻¹ aren't counted among the strongest, in the shares or in the efficiencies. They lie close to the laser's own line, and their areas go nearly as the inverse square of an unsure frequency. As calculated, and in percent of the strongest line above 50 cm⁻¹, those areas are 77 at 19, 5 at 22, 58 at 33, 10 at 43 and 3 at 47 cm⁻¹.", "By the unsettled areas, the line of largest area above 50 cm⁻¹, at 308 cm⁻¹ and of symmetry A1, has an efficiency of 6435 × 10⁻⁹ per cm and steradian, and 19% of the area of all the transverse lines above 50 cm⁻¹. Together, they have 34697 × 10⁻⁹ per cm and steradian.", "The line at 262 cm⁻¹ is 72% as strong as the strongest, so the calculation's error could make them change places.", "In the vibration at 308 cm⁻¹, with the largest move of an atom taken as 0.1 Å, the first-order changes of length include −0.04 to +0.10 Å for Zn–S (2.23 to 2.46 Å long, and changing most at 2.46) and −0.07 to +0.02 Å for In–S (2.45 to 2.68 Å long, and changing most at 2.49).", "For the three strongest lines above 50 cm⁻¹ by the unsettled areas, the sites with at least 15% of the kinetic energy are: S5 (55%) and S4 (17%) in the A1 line at 308 cm⁻¹; S1 (75%) in the A1 line at 262 cm⁻¹; In2 (44%) and Zn1 (17%) in the A1 line at 93 cm⁻¹. An element's sites are numbered in the structure's order.", "With a least direct gap of only 0.38 eV in r²SCAN+rVV10, the Raman strengths are rough, and in our test a gap of 1.2 eV gave ZnO the wrong strongest line. They grow fast as a gap narrows, so any error in the gap shows in them, and a laser of 2.33 eV that is near the real gap, or above it, gives other strengths, by resonance.", "The lowest frequency is too near zero to tell whether the crystal would distort, since for such a vibration a real one under 20 cm⁻¹ can't be told from an imaginary one.", "Its harmonic spectrum, by frozen waves, leaves it unsettled whether any mode is imaginary.", "The remaining notes are on the crystal's structure and ground state.", "In r²SCAN+rVV10, a gap as narrow as this crystal's is often half the real one, or less."]}, "run_times": {"this_property": ["r²SCAN+rVV10 finite-difference Γ-point phonons with their ground state (18 atoms, 200 k-points): 3.5 min on 16 vCPUs (AMD EPYC).", "r²SCAN DFPT permittivity and Born charges with their ground state (18 atoms, 200 k-points, further k-points of its own for the field's response): 6 s on one H100 GPU.", "r²SCAN DFPT Raman tensors and χ⁽²⁾ with their ground state (18 atoms, 36 k-points, 648-point k-mesh for the density and further k-points of its own for the field's response): 15 min on 16 vCPUs (AMD EPYC).", "Together these used 5.0 vCPU-hours and 6 s of an H100."]}}